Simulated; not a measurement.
{"formula": "BaPtCuZn", "space_group": "R3m", "property": "optical response and colour of a metal", "method": {"name": "r²SCAN", "program": "dft", "known_error": "In our tests on 21 metals, its reflectance near 633 nm missed the measured one by 4 percentage points in the median, but by 19 to 28 in copper, TiN and AuAl₂, and in an earlier test by 38 in VN."}, "notes": ["The spectrum is that of independent particles, without local fields or spin–orbit coupling. The free electrons' damping isn't calculated, but taken as 0.1 eV. The transitions between bands are smeared by 0.1 eV, and their lifetimes, which would smooth peaks and dips, are left out.", "A reflectance is a flat surface's at normal incidence, and the colour is that of its mirror reflection in daylight. They and ε are means over polarisations. The film is free-standing and has that mean ε, and the sunlight is AM1.5G. The sphere is far smaller than the wavelength, and a value for a range is a mean over photon energy.", "r²SCAN puts the filled d bands of Cu too high, so any transitions from them begin too low, in a true metal by some tenths of an eV.", "The lowest plasmon is taken as the first energy at which ε₁ rises through zero with an ε₂ under 2, or under 5 if that zero is sharp. The strongest peak of energy loss can lie far higher."], "structure": {"cell": {"a": 4.388, "c": 16.592}, "sites": [["Ba", "3a", 0, 0, 0], ["Pt", "3a", 0, 0, 0.1925], ["Cu", "3a", 0, 0, 0.8152], ["Zn", "3a", 0, 0, 0.5066]], "relaxed_in": "r²SCAN", "starting_structure": "a calculated one from the Alexandria database"}, "values": {"unscreened_plasma_energy_of_free_electrons_eV": 4.2, "least_unscreened_plasma_energy_over_polarisations_eV": 2.32, "polarisation_of_plasmon_and_onset": "across c", "lowest_plasmon_eV": 6.48, "interband_onset_eV": null, "reflectance_percent": {"450 nm": 50, "550 nm": 49, "633 nm": 52, "650 nm": 53}, "permittivity_at_633_nm": {"ε1": -5.3, "ε2": 11}, "interband_ε2": {"0.5 eV": 82, "0.75 eV": 44, "1 eV": 27, "1.25 eV": 19, "1.5 eV": 11, "2 eV": 10, "3 eV": 6.4, "5 eV": 4.7}, "plasmonic_quality_−ε1/ε2_at_633_nm": 0.5, "colour_CIELAB": {"L*": 76, "a*": 3, "b*": 0, "C*": 3}, "sunlight_absorbed_by_an_opaque_piece_percent": 41, "daylight_through_a_10_nm_film_percent": 41, "width_of_hyperbolic_range_eV": 0.0, "absorption_of_a_small_sphere_in_water_um2_per_um3": {"400 to 700 nm": 22, "700 to 1350 nm": 7.7}, "mean_interband_ε2_from_800_to_2500_nm": 33}, "ground_state": {"method": "r²SCAN", "program": "dft", "energy_above_hull_meV_per_atom": 33, "magnetic_order": "none"}, "notes_on_the_results": {"notes": ["The free electrons' plasma energy is 4.20 eV (4.9 across c and 2.3 along c). The plasmon is given for light polarised across c, where the crystal conducts best. With the transitions between bands, the lowest plasmon lies at 6.48 eV, where that polarisation's ε₁ rises through zero and ε₂, with the free electrons' part, is 1.7. By axis, the lowest plasmons are: 6.48 eV across c and none under 8 eV (a zero at 0.32 eV is too damped) along c.", "Up to 8 eV, the mean ε₂ of the transitions between bands has local peaks of 81 at 0.4 eV and 3.9 at 7.2 eV. For light polarised across c, the ε₂ of the transitions between bands is already over 1 at 0.3 eV, the lowest energy that is looked at, so no onset is given. A clear window, in which it stays under 1 just above the plasmon, is looked for only where the plasmon lies under 5 eV.", "At 633 nm, by axis, ε is −9.8 + 13i across c and 3.6 + 5.9i along c. Depending on the polarisation, it reflects 65% across c and 27% along c, a contrast of 39 points by the unrounded values.", "The absorption of a small sphere of it in water has no strong, clear peak between 0.5 and 5 eV, but rises to 109 μm² per μm³ by 5 eV. The sphere's plasmon needs ε₁ near −3.5 and a small ε₂.", "From 1.45 eV to 4.92 eV, ε₁ is negative for one polarisation and positive for another, and that is the widest of several such stretches. But to count as hyperbolic it has to be larger in size than ε₂ in both, and no such range is 0.05 eV wide. Within that stretch it comes nearest at 2.80 eV, where ε is −6.5 + 8.1i across c and 5.3 + 6.6i along c."]}, "run_times": {"this_property": ["r²SCAN single point with independent-particle optics (4 atoms, 700 k-points, 175-point k-mesh for the optics, 67 bands, k·p interpolation between the k-points): 48 s on 4 vCPUs (AMD EPYC)."]}}